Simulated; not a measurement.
{"formula": "Sr5Bi2OS", "space_group": "P4/mmm", "property": "orbital make-up of the electronic states", "method": {"name": "r²SCAN+rVV10, with Löwdin's projections of the states", "program": "our DFT code", "known_error": "In our tests on 61 crystals, our DFT code and VASP agreed within 0.05 eV on a centre and 1 point on a share nine times in ten, but another choice of orbitals often changes a share by 10 to 60% of itself, and typically moves a centre by 0.1 eV, or by 0.3 for an early metal's d and 0.7 for a metal's p."}, "notes": ["Our DFT code projects the states on free atoms' orbitals, made orthogonal by Löwdin's method, and our own script averages over energy, so counts and shares are approximate.", "A shell's centre is the mean energy of the middle 80% of its filled states, over all its element's atoms, and its marks are the means around their 10% and 90% points. Its count includes its share of the bonds, so a formally empty shell has one too.", "What a shell has below the lowest energy that is counted, as in the 2s bands of N, O and F, is left out, so its count can be short.", "Energies are from the valence-band top, and states are counted down to −12 eV, or −17 for Bi 6s. A shell may have gaps between its marks, so its centre is a mean and needn't be a level. Weight in a distant band can pull a mark far out, and the centre too.", "The shares of the highest filled and the lowest empty state are means over any states that are degenerate with them. Those within 0.3 eV can differ, since a flatter band nearby can outweigh that state.", "The rest of the states lies in shells that aren't named, such as most elements' outer s, or in no orbital, as between the atoms. Most metals' empty p shells aren't projected on, so their neighbours' counts and shares take in part of that weight.", "The empty d shell of Sr is projected on for the shares, and not for the counts.", "The d shell of Sr is wide enough to take in part of the neighbours' states, so its weight in the filled states can be too high.", "These states are calculated without spin–orbit coupling, which would split Bi 6p.", "The remaining notes are on the crystal's structure and ground state.", "Without spin–orbit coupling, the gap in r²SCAN+rVV10 of a compound of Pb, Bi or Po can be far wider than the real one, as it is in PbTe and Bi₂Te₃.", "With spin–orbit coupling a gap in r²SCAN+rVV10 is usually too narrow, so it needn't be nearer the real one than the gap without."], "structure": {"cell": {"a": 4.886, "c": 11.716}, "sites": [["Sr", "1a", 0, 0, 0], ["Sr", "2e", 0, 0.5, 0.5], ["Sr", "2h", 0.5, 0.5, 0.2458], ["Bi", "2g", 0, 0, 0.2895], ["O", "1d", 0.5, 0.5, 0.5], ["S", "1c", 0.5, 0.5, 0]], "relaxed_in": "r²SCAN+rVV10", "starting_structure": "a calculated one from the Alexandria database"}, "values": {"filled_shells": {"Bi 6s": {"electrons_per_atom": 1.8, "centre_eV": -9.88, "lower_mark_eV": -10.0, "upper_mark_eV": -9.8}, "Bi 6p": {"electrons_per_atom": 5.0, "centre_eV": -1.31, "lower_mark_eV": -2.2, "upper_mark_eV": -0.7}, "O 2p": {"electrons_per_atom": 5.4, "centre_eV": -3.29, "lower_mark_eV": -3.9, "upper_mark_eV": -2.5}, "S 3p": {"electrons_per_atom": 5.4, "centre_eV": -2.65, "lower_mark_eV": -3.1, "upper_mark_eV": -2.0}}, "shares_within_0.3_eV_of_the_valence_band_top_percent": {"Bi 6p": 83, "Sr 4d": 12, "O 2p": 1, "the rest": 3}, "shares_within_0.3_eV_of_the_conduction_band_bottom_percent": {"Sr 4d": 82, "Bi 6p": 3, "Bi 6s": 1, "S 3p": 1, "the rest": 13}, "shares_of_the_highest_filled_state_percent": {"Bi 6p": 93, "Sr 4d": 3, "O 2p": 2, "the rest": 3}, "shares_of_the_lowest_empty_state_percent": {"Sr 4d": 96, "the rest": 4}}, "ground_state": {"method": "r²SCAN+rVV10", "program": "our DFT code", "energy_above_hull_meV_per_atom": 76, "magnetic_order": "none"}, "run_times": {"this_property": ["Our DFT code, r²SCAN+rVV10 single point with density of states, 2 runs (9 atoms, 75 k-points, 720-point k-mesh for the density of states): 15 to 18 s each on 16 vCPUs (AMD EPYC).", "Of these, the runs added for the analysis of the shells (methods run: r²SCAN+rVV10) used 4.8 vCPU-minutes.", "Of these, the runs added for the analysis of the band edges (methods run: r²SCAN+rVV10) used 4.0 vCPU-minutes.", "A calculation may also rest on runs that weren't added for it."]}}